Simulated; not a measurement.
{"formula": "Sb4As2Se3", "space_group": "C2/m", "property": "electric field gradients and quadrupole couplings", "method": {"name": "r²SCAN+rVV10", "program": "dft", "known_error": "In our tests on 74 crystals, 83 quadrupole couplings of various elements lay typically 10% from the measured ones, and within 25% four times in five, though small ones can be far off."}, "notes": ["The gradients are for atoms at rest. Vzz is the tensor's principal value of largest size. A coupling is the size of eQVzz/h, for the isotope's tabulated quadrupole moment Q (Stone, IAEA, INDC(NDS)-0833, 2021). A site's number counts its element's sites in the structure's order.", "Spin–orbit coupling is left out, which can move the gradients at and beside Sb. In our tests it moved some heavy elements' by next to nothing, and Bi's in Bi₂Se₃ by over half."], "caution": "The crystal's structure or ground state is in some doubt; see the notes after the results.", "structure": {"cell": {"a": 14.017, "b": 3.977, "c": 10.52, "beta": 121.88}, "sites": [["Sb", "4i", 0.184, 0, 0.32], ["Sb", "4i", 0.3969, 0, 0.1053], ["As", "4i", 0.4042, 0, 0.5988], ["Se", "2a", 0, 0, 0], ["Se", "4i", 0.1896, 0, 0.8053]], "relaxed_in": "r²SCAN+rVV10", "starting_structure": "a calculated one from the Alexandria database"}, "values": {"sites": {"Sb1": {"Vzz_1e21_V_per_m2": 18.6, "asymmetry": 0.63, "isotope": "121Sb", "quadrupole_coupling_size_MHz": 244, "highest_NQR_line_MHz": 68.6}, "Sb2": {"Vzz_1e21_V_per_m2": -4.53, "asymmetry": 0.26, "isotope": "121Sb", "quadrupole_coupling_size_MHz": 59.5, "highest_NQR_line_MHz": 17.6}, "As": {"Vzz_1e21_V_per_m2": -5.02, "asymmetry": 0.11, "Vzz_axis": "at 49° to its shortest bond (to Sb)", "isotope": "75As", "quadrupole_coupling_size_MHz": 37.8, "highest_NQR_line_MHz": 18.9}, "Se1": {"Vzz_1e21_V_per_m2": 11.7, "asymmetry": 0.78}, "Se2": {"Vzz_1e21_V_per_m2": -10.3, "asymmetry": 0.15}}}, "ground_state": {"method": "r²SCAN+rVV10", "program": "dft", "energy_above_hull_meV_per_atom": 76, "magnetic_order": "none"}, "notes_on_the_results": {"notes": ["By Löwdin's projections, As's p orbital along the axis of Vzz holds 1.22 electrons, and the two across it 1.12 each on average. These counts move charge from anions to cations, so they compare only between sites with like neighbours, and to about 0.03 electron. In our tests an imbalance of under 0.2 electron followed the gradient poorly.", "At Sb1, Sb2, Se1 and Se2, a coarser mesh of k-points may change the gradient by up to a quarter, or by 0.04 × 10²¹ V/m² where it is small.", "The remaining notes are on the crystal's structure and ground state.", "The crystal's relaxation moved far from the starting structure.", "The ground state's bands, in r²SCAN+rVV10, touch or overlap only slightly, and that functional can close a real gap."]}, "run_times": {"this_property": ["r²SCAN+rVV10 single point with electric field gradients, 2 runs (9 atoms): 22 s (800 k-points) and 38 s (1,701 k-points) on 16 vCPUs (AMD EPYC).", "r²SCAN+rVV10 single point (9 atoms, 400 k-points): 21 s on 16 vCPUs (AMD EPYC).", "Together these used 22 vCPU-minutes."]}}